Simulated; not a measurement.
{"film": "amorphous In₂O₃", "defect": "an oxygen vacancy", "method": "Plane-wave PAW DFT in VASP 6.6.1, with the potentials In_d, Ga_d_GW, Zn, O and H, at 450 eV, in a periodic amorphous cell of about 72 metal atoms, made self-consistent at the one k-point (¼, ¼, ¼). Each run begins with a rough one in PBEsol, which in a charged cell gives a BRMIX warning, as it starts from neutral atoms. Every run is a single point at a structure that r²SCAN relaxed in our DFT code, in a cell that a learned potential had quenched. A defect's structure is a minimum from a search about one site. It needn't be the lowest there, nor its charge the stable one. The cell has one defect for about 100 O, and a uniform background cancels any charge. Its O are matched to the perfect film's by the least movement, which also names any vacant site, and a distance from the defect is from the nearest of that site and its H. r²SCAN and LAK are meta-GGAs, and HSE06 is a screened hybrid. A quadrupole coupling, as NMR sees it, is C_Q = eQV_zz/h, where V_zz is the largest principal value in size of the electric field gradient at the nucleus, with the atoms at rest and no spin. η is that tensor's asymmetry, from 0 to 1, and near 1 the sign of C_Q means little. Q is 2.85783 for ²H, −25.58 for ¹⁷O, 772 for ¹¹⁵In, 107 for ⁷¹Ga and 122 for ⁶⁷Zn, in mb (Pyykkö, Mol. Phys. 116, 1328, 2018), the last good to 8%. The cores are frozen, so their polarisation is left out. The atoms described are any H, any hydroxyl's O, the nearest metal to any H on metal and, where electrons are trapped, the nearby metal or pair of metals whose spheres gain most s electrons in r²SCAN. Beside an H, those must also match the metals that hold the electrons in our DFT code. If that leaves no O or no metal, the most changed one is added, which is that within 4 Å whose 1s level the defect moves most, up or down. In, Ga and Zn count as bonded to O within 2.65, 2.35 and 2.5 Å, and to H within 2.45, 2.2 and 2.25, and H to O within 1.3.", "film's_making": "The film is modelled by 7 cubic, periodic and stoichiometric cells of 180 atoms, with no surface and no hydrogen of their own. A learned potential cooled each from a melt, at 30 K/ps from 1,900 to 700 K, at no pressure. Most compositions were cooled more slowly, but those like this one then tend to crystallise. 5 more of this film's cells were dropped for beginning to crystallise. r²SCAN relaxed the cells to zero pressure, though a cube keeps a shear stress of about 1 GPa, and aged them: it put a vacancy (neutral, and +2) or a proton at each O, or a hydride beside each metal atom, relaxed, undid that and relaxed again, and kept any form that was over 0.04 eV lower with no O–O or metal–metal bond. A wider search can still find lower ones. A sputtered or ALD film isn't made so, and its structure may differ.", "known_errors": "Against PySCF's r²SCAN with all electrons in 11 small molecules, the gradients at In, Ga and Zn were on average 10 to 12% too small with the usual potentials, and 2 to 4% with semicore ones, which free the next s and p shells. With either they were about 4% too small at O, and 3% too large at H. In four cells of amorphous InGaZnO₄, semicore potentials raised In's by 10%, Ga's by 9% and Zn's by 4%. No value here is corrected for that. In five defects' cells with the usual potentials, a cutoff of 600 eV or four k-points moved an element's in r²SCAN by under 1% on average. No larger cell was tried, and no second code has repeated a film.", "lab_check": "Against seven measured couplings of Zn, Ga and O in crystalline oxides and hydroxides, r²SCAN's median miss was 20%, which misses our bar of 15%, LAK's 20% and HSE06's 18%. r²SCAN's were 20 to 26% too small at three Ga, 43% at the one Zn, and up to 17% too large at three O. With semicore potentials, which we tried afterwards, its median miss was 18%. We found none at In or H, or in a film.", "series": "Quadrupole couplings: oxygen vacancies in amorphous In₂O₃", "cell": {"name": "cell 6, site 78", "atoms_with_no_defect": "In72 O108", "side_Å": 13.45, "film's_density_g/cm³": 6.77}, "charge": "0", "metals_about_the_vacant_site_in_the_perfect_film": "In4", "atoms_within_4_Å_of_the_defect_or_described_below,_by_their_numbers_in_this_cell,_xyz_in_Å": "the vacant site: 0.00 0.00 0.00; In 64: -0.62 -0.28 1.55; In 58: -1.28 -0.33 -1.47; In 41: 1.91 -1.03 -0.74; O 170: 1.33 -1.16 1.56; O 85: 0.72 -0.42 -2.45; O 119: 0.65 1.49 2.04; In 33: 1.13 2.41 0.06; O 160: 2.64 0.91 0.03; O 122: -0.03 2.43 -1.63; O 167: 0.73 -2.91 -0.64; O 163: -1.98 -2.05 1.67; O 115: -2.49 -2.06 -0.88; In 59: 2.57 0.51 2.19; O 96: -2.83 1.03 -1.69; In 10: -1.20 -3.46 0.17; O 143: -1.52 -0.15 3.52; O 150: -1.91 3.14 1.50", "about_this_form": ["In r²SCAN this form's highest filled level lies 0.3 to 0.7 eV under the conduction edge. "], "nuclei": [{"nucleus": "¹⁷O of atom 119", "is": "the most changed O within 4 Å", "neighbours_(and_how_many_O_each_metal_has)": "In at 2.08 Å (5 O), In at 2.16 Å (5 O), In at 2.23 Å (5 O), In at 2.24 Å (4 O)", "from_the_defect_Å": 2.61, "in_the_perfect_film": "In at 2.06 Å (5 O), In at 2.15 Å (5 O), In at 2.20 Å (5 O), In at 2.33 Å (6 O)", "moved_from_there_Å": 0.22, "in_the_perfect_film_in_r²SCAN": {"C_Q_MHz": -2.43, "η": 0.47}, "C_Q_MHz": {"r²SCAN": -1.73, "LAK": -1.65, "HSE06": -1.85}, "η": {"r²SCAN": 0.46, "LAK": 0.48, "HSE06": 0.39}}, {"nucleus": "¹¹⁵In of atom 64", "is": "a metal with a share of the trapped electrons", "neighbours": "O at 2.14, 2.17, 2.24 and 2.24 Å; nearest metal In at 3.09 Å", "from_the_defect_Å": 1.69, "in_the_perfect_film": "O at 2.10, 2.12, 2.13, 2.15 and 2.20 Å; nearest metal In at 3.24 Å", "moved_from_there_Å": 0.61, "s_electrons_gained_in_r²SCAN": 0.11, "in_the_perfect_film_in_r²SCAN": {"C_Q_MHz": -177, "η": 0.81}, "C_Q_MHz": {"r²SCAN": 140, "LAK": 146, "HSE06": 151}, "η": {"r²SCAN": 0.43, "LAK": 0.58, "HSE06": 0.47}}, {"nucleus": "¹¹⁵In of atom 58", "is": "a metal with a share of the trapped electrons", "neighbours": "O at 2.08, 2.20, 2.23 and 2.27 Å; nearest metal In at 3.09 Å", "from_the_defect_Å": 1.98, "in_the_perfect_film": "O at 2.06, 2.12, 2.19, 2.20 and 2.20 Å; nearest metal In at 3.24 Å", "moved_from_there_Å": 0.23, "s_electrons_gained_in_r²SCAN": 0.08, "in_the_perfect_film_in_r²SCAN": {"C_Q_MHz": 191, "η": 0.71}, "C_Q_MHz": {"r²SCAN": -135, "LAK": -140, "HSE06": -144}, "η": {"r²SCAN": 0.8, "LAK": 0.88, "HSE06": 0.81}}], "other_atoms_within_4_Å": {"columns": "the atom (and its neighbours), its distance from the defect in Å, C_Q in MHz in the perfect film in r²SCAN, the same here in r²SCAN, LAK and HSE06, and η here in r²SCAN", "rows": ["In 41 (6 O) 2.30 169 196 194 205 0.92", "O 170 (In4) 2.36 2.38 1.54 1.34 1.65 0.72", "O 85 (In4) 2.59 3.47 4.18 3.84 4.41 0.44", "In 33 (5 O, was 6 O) 2.66 211 146 144 153 0.35", "O 160 (In4) 2.79 1.28 -1.18 -1.09 -1.25 0.65", "O 122 (In3) 2.92 4.12 4.69 4.31 4.96 0.85", "O 167 (In4) 3.07 3.41 2.57 2.37 2.78 0.04", "O 163 (In4) 3.31 2.21 2.33 2.23 2.34 0.75", "O 115 (In4) 3.35 1.13 -0.93 -0.85 -0.83 0.83", "In 59 (5 O) 3.42 257 317 314 334 0.30", "O 96 (In4) 3.45 -1.64 1.36 1.22 1.42 0.96", "In 10 (6 O) 3.67 125 131 130 138 0.67", "O 143 (In3) 3.84 4.91 5.30 5.01 5.54 0.29", "O 150 (In4) 3.96 -2.75 -2.61 -2.49 -2.74 0.56"]}, "run_times": ["r²SCAN ground state, with core levels and field gradients, in VASP, 2 runs (179 to 180 atoms): 550 to 596 s each on 16 vCPUs (AMD EPYC).", "LAK ground state, with core levels and field gradients, in VASP (179 atoms): 813 s on 16 vCPUs (AMD EPYC).", "HSE06 ground state, with core levels and field gradients, in VASP (179 atoms): 2,151 s on 16 vCPUs (Intel Xeon)."]}